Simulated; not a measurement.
{"formula": "C17H19Co", "space_group": "P2_1", "property": "electric field gradients and quadrupole couplings", "method": {"name": "r²SCAN+rVV10", "program": "dft", "known_error": "In our tests on 74 crystals, 83 quadrupole couplings of various elements lay typically 10% from the measured ones, and within 25% four times in five, though small ones can be far off."}, "notes": ["The gradients are for atoms at rest. Vzz is the tensor's principal value of largest size. A coupling is the size of eQVzz/h, for the isotope's tabulated quadrupole moment Q (Stone, IAEA, INDC(NDS)-0833, 2021). A site's number counts its element's sites in the structure's order.", "Our tests had no ²H. Where water or a CH₃, NH₃ or NH₄ group turns, a measured coupling is an average, and can be far smaller.", "The remaining notes are on the crystal's structure and ground state.", "In a crystal of molecules, the gap in r²SCAN+rVV10 was typically 35 to 45% narrower than by G₀W₀ in our tests."], "caution": "Some of these results are doubtful; see the notes after them.", "values": {"sites": {"Co": {"Vzz_1e21_V_per_m2": 12.4, "asymmetry": 0.33, "Vzz_axis": "at 29° to its shortest bond (to C)", "isotope": "59Co", "quadrupole_coupling_size_MHz": 126, "highest_NQR_line_MHz": 26.6}, "C1": {"Vzz_1e21_V_per_m2": 2.69, "asymmetry": 0.32}, "C2": {"Vzz_1e21_V_per_m2": 2.21, "asymmetry": 0.29}, "C3": {"Vzz_1e21_V_per_m2": 1.19, "asymmetry": 0.47}, "C4": {"Vzz_1e21_V_per_m2": 1.75, "asymmetry": 0.03}, "C5": {"Vzz_1e21_V_per_m2": 2.07, "asymmetry": 0.25}, "C6": {"Vzz_1e21_V_per_m2": 1.21, "asymmetry": 0.07}, "C7": {"Vzz_1e21_V_per_m2": 1.52, "asymmetry": 0.14}, "C8": {"Vzz_1e21_V_per_m2": 1.39, "asymmetry": 0.18}, "C9": {"Vzz_1e21_V_per_m2": 0.67, "asymmetry": 0.58}, "C10": {"Vzz_1e21_V_per_m2": 2.56, "asymmetry": 0.24}, "C11": {"Vzz_1e21_V_per_m2": 1.45, "asymmetry": 0.34}, "C12": {"Vzz_1e21_V_per_m2": 1.97, "asymmetry": 0.08}, "C13": {"Vzz_1e21_V_per_m2": 0.52, "asymmetry": 0.91}, "C14": {"Vzz_1e21_V_per_m2": 0.56, "asymmetry": 0.63}, "C15": {"Vzz_1e21_V_per_m2": 2.44, "asymmetry": 0.39}, "C16": {"Vzz_1e21_V_per_m2": 0.7, "asymmetry": 0.32}, "C17": {"Vzz_1e21_V_per_m2": 2.57, "asymmetry": 0.19}, "H1": {"Vzz_1e21_V_per_m2": 3.0, "asymmetry": 0.08, "isotope": "2H", "quadrupole_coupling_size_MHz": 0.207, "highest_NQR_line_MHz": 0.159}, "H2": {"Vzz_1e21_V_per_m2": 2.86, "asymmetry": 0.06, "isotope": "2H", "quadrupole_coupling_size_MHz": 0.197, "highest_NQR_line_MHz": 0.151}, "H3": {"Vzz_1e21_V_per_m2": 2.77, "asymmetry": 0.03, "isotope": "2H", "quadrupole_coupling_size_MHz": 0.192, "highest_NQR_line_MHz": 0.145}, "H4": {"Vzz_1e21_V_per_m2": 2.76, "asymmetry": 0.02, "isotope": "2H", "quadrupole_coupling_size_MHz": 0.19, "highest_NQR_line_MHz": 0.144}, "H5": {"Vzz_1e21_V_per_m2": 2.75, "asymmetry": 0.02, "isotope": "2H", "quadrupole_coupling_size_MHz": 0.19, "highest_NQR_line_MHz": 0.144}, "H6": {"Vzz_1e21_V_per_m2": 2.78, "asymmetry": 0.03, "isotope": "2H", "quadrupole_coupling_size_MHz": 0.192, "highest_NQR_line_MHz": 0.145}, "H7": {"Vzz_1e21_V_per_m2": 2.73, "asymmetry": 0.02, "isotope": "2H", "quadrupole_coupling_size_MHz": 0.189, "highest_NQR_line_MHz": 0.142}, "H8": {"Vzz_1e21_V_per_m2": 2.77, "asymmetry": 0.03, "isotope": "2H", "quadrupole_coupling_size_MHz": 0.191, "highest_NQR_line_MHz": 0.145}, "H9": {"Vzz_1e21_V_per_m2": 2.74, "asymmetry": 0.02, "isotope": "2H", "quadrupole_coupling_size_MHz": 0.189, "highest_NQR_line_MHz": 0.143}, "H10": {"Vzz_1e21_V_per_m2": 2.89, "asymmetry": 0.06, "isotope": "2H", "quadrupole_coupling_size_MHz": 0.2, "highest_NQR_line_MHz": 0.153}, "H11": {"Vzz_1e21_V_per_m2": 2.76, "asymmetry": 0.03, "isotope": "2H", "quadrupole_coupling_size_MHz": 0.191, "highest_NQR_line_MHz": 0.145}, "H12": {"Vzz_1e21_V_per_m2": 2.8, "asymmetry": 0.03, "isotope": "2H", "quadrupole_coupling_size_MHz": 0.193, "highest_NQR_line_MHz": 0.146}, "H13": {"Vzz_1e21_V_per_m2": 2.78, "asymmetry": 0.02, "isotope": "2H", "quadrupole_coupling_size_MHz": 0.192, "highest_NQR_line_MHz": 0.145}, "H14": {"Vzz_1e21_V_per_m2": 2.96, "asymmetry": 0.07, "isotope": "2H", "quadrupole_coupling_size_MHz": 0.205, "highest_NQR_line_MHz": 0.157}, "H15": {"Vzz_1e21_V_per_m2": 2.9, "asymmetry": 0.07, "isotope": "2H", "quadrupole_coupling_size_MHz": 0.201, "highest_NQR_line_MHz": 0.154}, "H16": {"Vzz_1e21_V_per_m2": 2.98, "asymmetry": 0.06, "isotope": "2H", "quadrupole_coupling_size_MHz": 0.206, "highest_NQR_line_MHz": 0.157}, "H17": {"Vzz_1e21_V_per_m2": 2.82, "asymmetry": 0.02, "isotope": "2H", "quadrupole_coupling_size_MHz": 0.195, "highest_NQR_line_MHz": 0.147}, "H18": {"Vzz_1e21_V_per_m2": 2.83, "asymmetry": 0.02, "isotope": "2H", "quadrupole_coupling_size_MHz": 0.196, "highest_NQR_line_MHz": 0.148}, "H19": {"Vzz_1e21_V_per_m2": 2.89, "asymmetry": 0.07, "isotope": "2H", "quadrupole_coupling_size_MHz": 0.2, "highest_NQR_line_MHz": 0.153}}}, "structure": {"cell": {"a": 6.934, "b": 7.703, "c": 12.315, "beta": 101.95}, "sites": [["Co", "2a", 0.0649, 0.0016, 0.2875], ["C", "2a", 0.0364, 0.486, 0.9713], ["C", "2a", 0.0494, 0.0825, 0.1245], ["C", "2a", 0.0504, 0.2655, 0.2757], ["C", "2a", 0.0622, 0.2753, 0.704], ["C", "2a", 0.0738, 0.6917, 0.8214], ["C", "2a", 0.0817, 0.3904, 0.6123], ["C", "2a", 0.1311, 0.8828, 0.4292], ["C", "2a", 0.1505, 0.7686, 0.3366], ["C", "2a", 0.203, 0.1923, 0.7964], ["C", "2a", 0.235, 0.5007, 0.013], ["C", "2a", 0.2467, 0.0905, 0.1889], ["C", "2a", 0.2469, 0.206, 0.2792], ["C", "2a", 0.2484, 0.4604, 0.5676], ["C", "2a", 0.2649, 0.949, 0.5304], ["C", "2a", 0.2789, 0.7027, 0.8676], ["C", "2a", 0.3138, 0.6736, 0.3022], ["C", "2a", 0.3557, 0.6101, 0.9618], ["H", "2a", 0.0055, 0.3545, 0.3335], ["H", "2a", 0.0546, 0.9014, 0.9899], ["H", "2a", 0.1271, 0.1447, 0.8599], ["H", "2a", 0.2015, 0.5719, 0.5138], ["H", "2a", 0.2026, 0.0648, 0.5613], ["H", "2a", 0.2779, 0.0819, 0.7669], ["H", "2a", 0.2891, 0.8522, 0.5973], ["H", "2a", 0.2857, 0.6602, 0.212], ["H", "2a", 0.3065, 0.3622, 0.5182], ["H", "2a", 0.3015, 0.4263, 0.0859], ["H", "2a", 0.3166, 0.284, 0.8358], ["H", "2a", 0.3307, 0.5427, 0.3373], ["H", "2a", 0.3701, 0.5014, 0.6342], ["H", "2a", 0.3723, 0.0208, 0.1717], ["H", "2a", 0.3733, 0.7843, 0.8288], ["H", "2a", 0.3745, 0.2384, 0.3427], ["H", "2a", 0.4087, 0.9835, 0.5137], ["H", "2a", 0.4537, 0.7414, 0.329], ["H", "2a", 0.5121, 0.6184, 0.9976]], "relaxed_in": "r²SCAN+rVV10", "starting_structure": "a measured one from the Crystallography Open Database"}, "ground_state": {"method": "r²SCAN+rVV10", "program": "dft", "energy_above_hull_meV_per_atom": 171, "magnetic_order": "none"}, "notes_on_the_results": {"notes": ["By Löwdin's projections, Co's d orbitals hold 7.82 electrons, and dxy + dx²−y² − (dxz + dyz)/2 − dz² is +0.56, with z along the axis of Vzz. These counts move charge from anions to cations, so they compare only between sites with like neighbours, and to about 0.03 electron. A positive imbalance makes Vzz more positive, but uneven p orbitals, which aren't counted, often outweigh it.", "Where the asymmetry is near 1, Vzz's sign and axis say little.", "The remaining notes are on the crystal's structure and ground state.", "Its volume ends 6% smaller than in the measured structure from which it began. The calculation leaves out thermal and zero-point expansion."]}, "run_times": {"this_property": ["r²SCAN+rVV10 single point with electric field gradients (74 atoms, 75 k-points): 35 s on 16 vCPUs (AMD EPYC).", "r²SCAN+rVV10 single point (74 atoms, 75 k-points): 61 s on 16 vCPUs (AMD EPYC).", "Together these used 26 vCPU-minutes."]}}